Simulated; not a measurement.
{"formula": "LaCuO3", "space_group": "R-3c", "property": "refractive index and optical absorption", "method": {"name": "r²SCAN by independent particles, moved to HSE06's gap, without excitons, local fields, phonons or spin–orbit coupling", "program": "dft", "known_error": "We have no test on magnets, and in our tests on 54 other crystals with direct gaps over 1.2 eV, it missed the refractive index measured below the gap by 3% on average."}, "notes": ["HSE06 can hold up moments and open a false gap in a compound of more than divalent copper that is really a metal.", "The onsets share the error of HSE06's gap. In our tests on nine magnetic oxides of copper, HSE06's gap was always wider than the measured one, by 1.4 eV on average.", "Coordinates of k are in the reciprocal axes of the conventional cell.", "The remaining notes are on the crystal's structure and ground state.", "The measured crystal that matches it was made under high pressure, and may be only metastable at normal pressure.", "r²SCAN can choose the wrong magnetic order, or give one to a crystal that really has none."], "caution": "Some of these results are doubtful; see the notes after them.", "structure": {"cell": {"a": 5.495, "c": 13.177}, "sites": [["La", "6a", 0, 0, 0.25], ["Cu", "6b", 0, 0, 0], ["O", "18e", 0.4471, 0, 0.25]], "relaxed_in": "r²SCAN", "starting_structure": "a measured one from the Crystallography Open Database"}, "values": {"refractive_index_at_long_wavelengths": 3.23, "electronic_permittivity": 10.4, "refractive_index_at_589_nm": 4.51, "refractive_index_at_589_nm_by_polarisation": {"across c": 4.55, "along c": 4.43}, "birefringence_at_long_wavelengths": 0.053, "birefringence_at_589_nm": 0.118, "abbe_number": null, "onset_of_direct_absorption_at_1_per_μm_eV": 2.35, "onset_above_band_gap_eV": 0.61, "onset_of_direct_absorption_at_10_per_μm_eV": 2.4, "direct_absorption_at_589_nm_per_μm": 0, "efficiency_of_an_ideal_solar_cell_0.5_μm_thick_by_direct_absorption_percent": 10.6}, "ground_state": {"method": "r²SCAN", "program": "dft", "energy_above_hull_meV_per_atom": 0, "magnetic_order": "antiferromagnetic"}, "notes_on_the_results": {"notes": ["Every transition is moved up by 1.45 eV, which makes the least direct gap 2.35 eV, as in HSE06. The band gap in HSE06 is 1.74 eV, and without phonons nothing is absorbed between the two.", "The transition across r²SCAN's least direct gap, at the zone-boundary point k = (0.5, 0, 0.5), is weak: its Kane energy 2|p|²/m is 0.65 eV, as a mean over polarisations (0.97 across c and 0.00 along c). The first transition at that point whose mean Kane energy is 1 eV or more lies 0.10 eV higher. But absorption is strong just above that gap, so the transition across the least direct gap doesn't describe the edge.", "The polarisations' onsets lie close together: their spread, from where one reaches 1 per μm to where all do, is 0.04 eV.", "Up to 9 eV, the mean ε₂, smoothed, has peaks of 40 at 2.6 eV and 4.5 at 7.8 eV.", "The mean index rises by 1.4397 from 656 to 486 nm, for an Abbe number of 2.5, which doesn't count, since the crystal absorbs at or near those wavelengths.", "Sunlight (AM1.5G) offers 21.5 mA/cm² above the band gap of 1.74 eV, of which a film 500 nm thick on a mirror, with no reflection at its front, absorbs 8.2. With only the radiative loss of a perfect absorber with that gap, a film's efficiency would be 10.6%. That counts only direct absorption. With so indirect a gap a real film also absorbs with a phonon's help, as silicon does, and could be far more efficient. That is as uncertain as the absorption near the edge.", "The shift exceeds the gap that it corrects, so the strength of the absorption near the edge is uncertain. Where that absorption is strong, the index is uncertain too, even at long wavelengths. In a magnet one shift for all transitions is crude, and those within an ion's own shell, which colour many such crystals, are missing. r²SCAN misplaces the f levels of La, so the transitions from or to them are unreliable.", "The remaining notes are on the crystal's structure and ground state.", "Without a U, the gap in r²SCAN of a compound with moments on an open d shell can be several times too narrow."]}, "run_times": {"this_property": ["HSE06 single point with band energies (10 atoms, 4×4×4 k-mesh, bands at 1 k-point, spin-polarised): 39 s on 16 vCPUs (AMD EPYC).", "r²SCAN single point with independent-particle optics, 2 runs (10 atoms, 7×7×7 k-mesh, spin-polarised): 38 s (1 k-point for the optics, 38 empty bands) and 13 min (52 empty bands) on 4 vCPUs (AMD EPYC).", "Together these used 67 vCPU-minutes."]}}